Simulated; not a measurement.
{"formula": "FeIr", "space_group": "I4_1/amd", "property": "optical response and colour of a metal", "method": {"name": "r²SCAN", "program": "dft", "known_error": "In our tests on 21 metals, its reflectance near 633 nm missed the measured one by 4 percentage points in the median, but by 19 to 28 in copper, TiN and AuAl₂, and in an earlier test by 38 in VN."}, "notes": ["The spectrum is that of independent particles, without local fields or spin–orbit coupling. The free electrons' damping isn't calculated, but taken as 0.1 eV. The transitions between bands are smeared by 0.1 eV, and their lifetimes, which would smooth peaks and dips, are left out.", "A reflectance is a flat surface's at normal incidence, and the colour is that of its mirror reflection in daylight. They and ε are means over polarisations. The film is free-standing and has that mean ε, and the sunlight is AM1.5G. The sphere is far smaller than the wavelength, and a value for a range is a mean over photon energy.", "These are the figures of the magnetic order that is given, and can change much with that order. The plasma energy and colour can be far off if the moments are false. Its magnetic order, with its orbitals, has less symmetry than the structure, and so adds to any difference between polarisations. Domains, or warmth, would average that part out.", "The lowest plasmon is taken as the first energy at which ε₁ rises through zero with an ε₂ under 2, or under 5 if that zero is sharp.", "The remaining notes are on the crystal's structure and ground state.", "r²SCAN puts the magnetic metals Cr, Fe and Co too low in energy beside many of their compounds, so one that has been made can seem unstable, most of all where that element is among its competing phases.", "r²SCAN can give a metal moments that are too large, or that the real one lacks, and can choose the wrong order."], "caution": "The crystal's structure or ground state is in some doubt; see the notes after the results.", "structure": {"origin_choice": 2, "cell": {"a": 3.683, "c": 7.801}, "sites": [["Fe", "4a", 0, 0.75, 0.125], ["Ir", "4b", 0, 0.25, 0.375]], "relaxed_in": "r²SCAN", "starting_structure": "a calculated one from the Alexandria database"}, "values": {"unscreened_plasma_energy_of_free_electrons_eV": 3.98, "polarisation_of_plasmon_and_onset": "along c", "lowest_plasmon_eV": null, "interband_onset_eV": null, "reflectance_percent": {"450 nm": 67, "550 nm": 69, "633 nm": 67, "650 nm": 68}, "permittivity_at_633_nm": {"ε1": -5.2, "ε2": 44}, "interband_ε2": {"0.5 eV": 90, "0.75 eV": 60, "1 eV": 51, "1.25 eV": 51, "1.5 eV": 56, "2 eV": 43, "3 eV": 22, "5 eV": 7.9}, "plasmonic_quality_−ε1/ε2_at_633_nm": 0.12, "colour_CIELAB": {"L*": 86, "a*": -2, "b*": 1, "C*": 2}, "sunlight_absorbed_by_an_opaque_piece_percent": 32, "daylight_through_a_10_nm_film_percent": 9, "width_of_hyperbolic_range_eV": null, "absorption_of_a_small_sphere_in_water_um2_per_um3": {"400 to 700 nm": 8.0, "700 to 1350 nm": 2.5}, "mean_interband_ε2_from_800_to_2500_nm": 58}, "ground_state": {"method": "r²SCAN", "program": "dft", "energy_above_hull_meV_per_atom": 104, "magnetic_order": "antiferromagnetic"}, "notes_on_the_results": {"notes": ["The free electrons' plasma energy is 3.98 eV (3.7 across c and 4.4 along c). The plasmon is given for light polarised along c, where the crystal conducts best. That polarisation's ε₁ first rises through zero at 1.01 eV, but with an ε₂ of 54 that is too damped to count as a plasmon. That polarisation has no plasmon up to 24 eV.", "For light polarised along c, the ε₂ of the transitions between bands is already over 1 at 0.3 eV, the lowest energy that is looked at, so no onset is given.", "At 633 nm, depending on the polarisation, it reflects 69% across c and 65% along c, a contrast of 3 points by the unrounded values.", "The absorption of a small sphere of it in water has no strong, clear peak between 0.5 and 5 eV, but rises to 61 μm² per μm³ by 5 eV. The sphere's plasmon needs ε₁ near −3.5 and a small ε₂.", "From 0.57 eV to 1.08 eV, ε₁ is negative for one polarisation and positive for another, and that is the widest of several such stretches. But to count as hyperbolic it has to be larger in size than ε₂ in both, and no such range is 0.05 eV wide. Within that stretch it comes nearest at 0.78 eV, where ε is 10 + 62i across c and −14 + 62i along c.", "The order of its spins splits polarisations that the structure makes alike, so its contrast between polarisations and any hyperbolic range may owe something to that order, and aren't given as values.", "The remaining notes are on the crystal's structure and ground state.", "The crystal lies 104 meV per atom above another structure of this formula, one built by analogy with a form of FeRh, in space group Pm-3m.", "In its magnetic order, a distortion strains the crystal by up to 1.1% and shifts atoms by up to 0.02 Å, which is averaged out in the structure that is given."]}, "run_times": {"this_property": ["r²SCAN single point with independent-particle optics (8 atoms, 882 k-points, 142 bands, k·p interpolation between the k-points, spin-polarised): 3.8 min on 16 vCPUs (Intel Xeon)."]}}